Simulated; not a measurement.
{"formula": "SmCrS3", "space_group": "Pnma", "property": "magnetic ground state among collinear orders", "method": {"name": "r²SCAN", "program": "our DFT code", "known_error": "On insulators without a U in our tests, it told rightly whether a magnet has a net moment or is an antiferromagnet in 124 of 135, missed measured ordered moments by 0.4 μB on average, and gave an order to 9 of 22 that really have none. Its competing phases and elements may have used one too. Put on one zero, their energies agreed within 0.13 meV per atom in nine of ten, but about one magnetic run in fifty ended in another state."}, "notes": ["The moments are spins alone, and a site's is that within a sphere whose radius is about 0.4 of its atom's shortest bond.", "A label such as S2 counts that element's sites, in the structure's order.", "The measured crystal that matches it was made under high pressure, and may be only metastable at normal pressure.", "Sm is calculated as trivalent, with its 4f electrons held in the core, so their moment and levels are left out. Its PAW file is pslibrary's, regenerated with an added f projector that was set by agreement with VASP.", "Sm's empty 4f level may really lie below the conduction band, and narrow the gap."], "caution": "Some of these results are doubtful; see the notes after them.", "values": {"magnetic_order_without_4f_moments": "antiferromagnetic", "kind_of_order_is_decided_in_this_method": true, "net_moment_without_4f_moments_μB_per_formula_unit": 0.0, "site_moments_without_4f_moments_μB": {"Cr": [2.7, -2.7], "S2": [0.04, -0.04], "S3": [0.04, -0.04]}, "list_of_orders": [{"order": "the ground state's order (spins opposed in all of the Cr–Cr pairs at 3.41 Å, all at 5.73 Å and all at 6.46 Å)", "energy_meV_per_magnetic_atom": -4.7}, {"order": "spins opposed in all of the Cr–Cr pairs at 3.41 Å, none at 5.73 Å and half at 6.46 Å", "energy_meV_per_magnetic_atom": -1.5}, {"order": "spins opposed in half of the Cr–Cr pairs at 3.41 Å, half at 5.73 Å and half at 6.46 Å", "energy_meV_per_magnetic_atom": -0.7}, {"order": "spins opposed in none of the Cr–Cr pairs at 3.41 Å, none at 5.73 Å and all at 6.46 Å", "energy_meV_per_magnetic_atom": -0.1}, {"order": "parallel spins", "energy_meV_per_magnetic_atom": 0}]}, "structure": {"cell": {"a": 7.668, "b": 3.749, "c": 13.037}, "sites": [["Sm", "4c", 0.0908, 0.25, 0.1712], ["Cr", "4c", 0.345, 0.25, 0.949], ["S", "4c", 0.1943, 0.25, 0.7894], ["S", "4c", 0.3394, 0.25, 0.5058], ["S", "4c", 0.4833, 0.25, 0.1113]], "relaxed_in": "r²SCAN", "starting_structure": "a measured one from the Crystallography Open Database"}, "ground_state": {"method": "r²SCAN", "program": "our DFT code", "energy_above_hull_meV_per_atom": 0}, "notes_on_the_results": {"notes": ["By their coarse meshes of k-points, the list's energies can be several meV off.", "Spins are opposed in all of the Cr–Cr pairs at 3.31 Å and in none at 3.75 Å. The spins form alternating (011) layers, 1.4 to 2.2 Å apart.", "This is the lowest state found from 11 collinear starts. The list's distances and energies, per Cr, are from rougher runs with fewer k-points, on the structure relaxed from parallel spins. With the two compared states relaxed and with the full k-points, this state lies 20 meV per Cr below parallel spins. The list leaves out further states, from +0.6 up.", "This order ends lower than in the list, after a relaxation that strains the crystal by up to 1.6% and shifts atoms by up to 0.07 Å.", "Without a U, the gap in r²SCAN of a compound with moments on an open d shell can be several times too narrow."]}}